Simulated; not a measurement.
{"formula": "Nb2Ni3Cu", "space_group": "P6_3/mmc", "property": "orbital make-up of the electronic states", "method": {"name": "r²SCAN, with Löwdin's projections of the states", "program": "our DFT code", "known_error": "In our tests on 61 crystals, our DFT code and VASP agreed within 0.05 eV on a centre and 1 point on a share nine times in ten, but another choice of orbitals often changes a share by 10 to 60% of itself, and typically moves a centre by 0.1 eV, or by 0.3 for an early metal's d and 0.7 for a metal's p."}, "notes": ["Our DFT code projects the states on free atoms' orbitals, made orthogonal by Löwdin's method, and our own script averages over energy, so counts and shares are approximate.", "A shell's centre is the mean energy of the middle 80% of its filled states, over all its element's atoms, and its marks are the means around their 10% and 90% points. Its count includes its share of the bonds, so a formally empty shell has one too.", "Energies are from the Fermi level, and states are counted down to −12 eV, or −17 for Nb 4d. A shell may have gaps between its marks, so its centre is a mean and needn't be a level. Weight in a distant band can pull a mark far out, and the centre too.", "Densities of states are of both spins, and are converged to about 5%, except beside narrow peaks and in dips. Those at the Fermi level are averaged over about 0.1 eV, so beside a steep edge they take in its tail.", "The rest of the states lies in shells that aren't named, such as most elements' outer s, or in no orbital, as between the atoms. Most metals' empty p shells aren't projected on, so their neighbours' counts and shares take in part of that weight.", "The remaining notes are on the crystal's structure and ground state.", "r²SCAN can give a metal moments that are too large, or that the real one lacks, and can choose the wrong order."], "structure": {"cell": {"a": 4.812, "c": 7.763}, "sites": [["Nb", "4f", "1/3", "2/3", 0.0604], ["Ni", "6h", 0.8311, 0.6622, 0.25], ["Cu", "2a", 0, 0, 0]], "relaxed_in": "r²SCAN", "starting_structure": "a calculated one from the Alexandria database"}, "values": {"filled_shells": {"Nb 4d": {"electrons_per_atom": 4.4, "centre_eV": -2.38, "lower_mark_eV": -5.0, "upper_mark_eV": -0.3}, "Ni 3d": {"electrons_per_atom": 8.8, "centre_eV": -2.26, "lower_mark_eV": -4.0, "upper_mark_eV": -0.7}, "Cu 3d": {"electrons_per_atom": 9.6, "centre_eV": -3.5, "lower_mark_eV": -4.6, "upper_mark_eV": -1.6}}, "states_at_the_fermi_level_per_eV_per_atom": 0.73, "mean_states_per_eV_per_atom_in_ranges_from_the_fermi_level": {"−1.5 to 0 eV": 1.41, "−0.3 to 0 eV": 0.98, "0 to 0.3 eV": 0.78, "0 to 1.5 eV": 0.8}, "shares_at_the_fermi_level_percent": {"Nb 4d": 46, "Ni 3d": 39, "Cu 3d": 3, "the rest": 12}, "states_at_the_fermi_level_per_eV_per_atom_of_its_element": {"Nb 4d": 1.02, "Ni 3d": 0.57, "Cu 3d": 0.15}}, "ground_state": {"method": "r²SCAN", "program": "our DFT code", "energy_above_hull_meV_per_atom": 69, "magnetic_order": "ferromagnetic"}, "notes_on_the_results": {"notes": ["Within 1.5 eV of the Fermi level the density of states, per eV and atom and averaged over about 0.1 eV, is highest (1.99) at −1.30 eV. Within 1.5 eV of the Fermi level it is lowest (0.39) at the upper end of that range."]}, "run_times": {"this_property": ["Our DFT code, r²SCAN single point with density of states (12 atoms, 405 k-points, 2,304-point k-mesh for the density of states, spin-polarised): 65 s on 16 vCPUs (Intel Xeon)."]}}